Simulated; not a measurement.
{"formula": "ZrP", "space_group": "Fm-3m", "property": "optical response and colour of a metal", "method": {"name": "r²SCAN", "program": "dft", "known_error": "In our tests on 21 metals, its reflectance near 633 nm missed the measured one by 4 percentage points in the median, but by 19 to 28 in copper, TiN and AuAl₂, and in an earlier test by 38 in VN."}, "notes": ["The spectrum is that of independent particles, without local fields or spin–orbit coupling. The free electrons' damping isn't calculated, but taken as 0.1 eV. The transitions between bands are smeared by 0.1 eV, and their lifetimes, which would smooth peaks and dips, are left out.", "A reflectance is a flat surface's at normal incidence, and the colour is that of its mirror reflection in daylight. They and ε are means over polarisations. The film is free-standing and has that mean ε, and the sunlight is AM1.5G. The sphere is far smaller than the wavelength, and a value for a range is a mean over photon energy. The dip is the lowest clear local minimum from 390 to 750 nm, and its place is only rough.", "The lowest plasmon is taken as the first energy at which ε₁ rises through zero with an ε₂ under 2, or under 5 if that zero is sharp. The strongest peak of energy loss can lie far higher. Over 8 eV ε₁ often grazes zero, so the plasmon can be many eV wide, and another zero could have counted. Its energy hasn't been tested against measurement.", "The remaining notes are on the crystal's structure and ground state.", "A real form can lie above another if it is made at high pressure or temperature. DFT can also misrank two forms, as r²SCAN puts rutile above anatase, and hcp Co above bcc."], "caution": "The crystal's structure or ground state is in some doubt; see the notes after the results.", "structure": {"cell": {"a": 5.292}, "sites": [["Zr", "4a", 0, 0, 0], ["P", "4b", 0.5, 0.5, 0.5]], "relaxed_in": "r²SCAN", "starting_structure": "a calculated one from the Materials Project"}, "values": {"unscreened_plasma_energy_of_free_electrons_eV": 6.69, "lowest_plasmon_eV": 18.87, "interband_onset_eV": null, "reflectance_percent": {"450 nm": 41, "550 nm": 35, "633 nm": 38, "650 nm": 41}, "permittivity_at_633_nm": {"ε1": -0.48, "ε2": 6.9}, "dip_in_reflectance": {"wavelength_nm": 580, "reflectance_percent": 33}, "interband_ε2": {"0.5 eV": 29, "0.75 eV": 16, "1 eV": 12, "1.25 eV": 10, "1.5 eV": 7.5, "2 eV": 6.5, "3 eV": 12, "5 eV": 9.4}, "plasmonic_quality_−ε1/ε2_at_633_nm": 0.07, "colour_CIELAB": {"L*": 66, "a*": 2, "b*": -6, "C*": 6}, "sunlight_absorbed_by_an_opaque_piece_percent": 40, "daylight_through_a_10_nm_film_percent": 44, "absorption_of_a_small_sphere_in_water_um2_per_um3": {"400 to 700 nm": 21, "700 to 1350 nm": 8.4}, "mean_interband_ε2_from_800_to_2500_nm": 14}, "ground_state": {"method": "r²SCAN", "program": "dft", "energy_above_hull_meV_per_atom": 44, "magnetic_order": "none"}, "notes_on_the_results": {"notes": ["The mean ε₁ first rises through zero at 1.99 eV, but with an ε₂ of 7.0 that is too damped to count as a plasmon. The lowest zero that is sharp, or has little loss, is the plasmon at 18.87 eV.", "Up to 8 eV, the mean ε₂ of the transitions between bands has local peaks of 29 at 0.5 eV, 12 at 3.0 eV, 11 at 5.8 eV and 9.7 at 7.0 eV. It is already over 1 at 0.3 eV, the lowest energy that is looked at, so no onset is given. A clear window, in which it stays under 1 just above the plasmon, is looked for only where the plasmon lies under 5 eV.", "Between 0.5 and 5 eV, a small sphere of it in water absorbs with its most prominent peak at 1.84 eV, where its cross-section for each volume is 29 μm² per μm³ and ε is −2.9 + 6.7i. By 5 eV that cross-section has risen further, to 45. The sphere's plasmon needs ε₁ near −3.5 and a small ε₂.", "The remaining notes are on the crystal's structure and ground state.", "The crystal lies 44 meV per atom above another structure of this formula, one from the Materials Project in space group P6_3/mmc."]}, "run_times": {"this_property": ["r²SCAN single point with independent-particle optics (2 atoms, 12×12×12 k-mesh, 17 empty bands): 15 s on 4 vCPUs (AMD EPYC)."]}}